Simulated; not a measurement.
{"material": "amorphous Hf₈₆Y₁₄ oxide", "family": "amorphous high-κ oxides", "design": {"base": "Hf", "second": "Y", "second_percent": 14, "third": null, "third_percent": 0, "fourth": null, "fourth_percent": 0, "nitrogen": 0}, "nominal_atomic_percent": {"Hf": 29.35, "O": 65.87, "Y": 4.78}, "method": "One cell of this glass, which learned potentials quenched from the melt and DFT then relaxed. One cell's values scatter about the glass's. Springs kept the hot anions from pairing. So fast a quench leaves more disorder than a real glass has, and the composition may really crystallise or unmix. VASP then calculated the cells in r²SCAN+rVV10 at one k-point, without spin. A cell counts as relaxed if no force is over 0.15 eV/Å. A learned potential proposes how the ions follow a strain or a field, and directions in which it slides are pinned. That can leave one cell's modulus a fifth too high. The moduli are Voigt's averages, an upper bound. Neighbours are counted within 1.32 times the cation's usual distance to its three nearest anions, and their means are over the cations. The mean bond length averages each kind of bond's median. The formation energy is from the elements' crystals and molecules, whose runs had their own cutoff and k-meshes, with no correction. The electrons' responses are plain r²SCAN's. The spectrum is of independent electrons on a finer mesh, with the empty bands raised by HSE06's shift. Tauc's line is fitted where α is 30,000 to 200,000 per cm, and no gap is given where it ends well below the cells' lowest transitions. The index is at 633 nm, from ε∞ in a finite field, with that spectrum's dispersion.", "check_against_measurements": {"summary": "Against measurements on dense films and bulk glasses of oxides and oxynitrides, this method's mean error, and its root-mean-square error in a change, were: density 1% low and 5% (45 cases); Young's modulus 18% low and 21% (29 cases); index 1% high and 3% (34 cases); dielectric constant κ 3% low and 37% (76 cases); Tauc gap 13% low and 23% (31 cases, and 1 with no value). Over amorphous materials of all sorts, they were 1% high and 2% for 50 bond lengths, and 1% high and 13% for 53 coordination numbers. No formation energy or thermal conductivity was compared.", "properties": {"density": {"bar": "met", "least_change_taken_as_resolved": "12%"}, "Young's modulus": {"bar": "missed, with an error in a change of 21% (23% among films), against a bar of 11% and 64% for predicting no change", "least_change_taken_as_resolved": "26%"}, "refractive index": {"bar": "missed, with an error in a change of 4.1% among films, against a bar of 3.5% and 19% for predicting no change", "least_change_taken_as_resolved": "7%"}, "dielectric constant κ": {"bar": "missed, with an error in a change of 37% (45% among films), against a bar of 15% and 90% for predicting no change", "least_change_taken_as_resolved": "57%"}, "Tauc gap": {"bar": "missed, with an error in a change of 23%, against a bar of 9% and 39% for predicting no change", "least_change_taken_as_resolved": "26%"}, "mean bond length": {"bar": "missed, with an error in a change of 2.7% among films, against a bar of 2% and 22% for predicting no change", "least_change_taken_as_resolved": "4%"}, "mean coordination number": {"bar": "missed, with an error in a change of 13% (15% among films), against a bar of 10% and 69% for predicting no change", "least_change_taken_as_resolved": "17%"}}}, "atoms_in_the_cell": {"Hf": 29, "O": 67, "Y": 6}, "density_g_per_cm3": 8.763, "youngs_modulus_gpa": 148.605, "mean_coordination": 6.343, "mean_bond_length_angstrom": 2.137, "formation_energy_ev_per_atom": -3.767, "bulk_modulus_gpa": 138.217, "shear_modulus_gpa": 56.256, "failures": [], "structure_from_the_learned_potential": {"cubic_cell_side_angstrom": 10.873, "positions_angstrom": {"Hf": [[1.678, 1.95, 3.853], [5.615, 9.633, 1.155], [8.991, 9.602, 0.954], [7.082, 3.733, 4.998], [10.78, 7.58, 2.649], [9.991, 4.528, 2.006], [3.691, 4.373, 3.67], [2.573, 8.735, 9.754], [9.953, 1.077, 8.783], [2.534, 4.114, 0.037], [6.378, 4.559, 1.331], [4.585, 10.76, 4.191], [7.956, 4.053, 8.858], [1.898, 10.094, 2.119], [2.284, 7.798, 4.941], [4.568, 1.777, 1.565], [2.045, 0.328, 6.585], [3.455, 6.74, 1.492], [0.247, 6.537, 9.958], [7.543, 0.559, 6.622], [2.759, 1.145, 9.799], [7.761, 1.612, 2.433], [7.955, 9.344, 4.145], [9.98, 2.725, 5.382], [0.128, 1.82, 0.746], [7.514, 6.823, 6.855], [10.551, 5.85, 5.565], [2.075, 4.269, 7.175], [8.002, 6.823, 10.524]], "O": [[0.09, 4.123, 6.606], [7.138, 8.43, 0.504], [0.352, 10.851, 7.709], [1.926, 7.239, 0.105], [0.481, 3.84, 0.655], [6.383, 10.255, 5.334], [10.706, 6.269, 1.11], [5.434, 4.795, 4.608], [2.497, 2.094, 0.919], [6.702, 5.081, 10.162], [0.74, 0.854, 2.39], [7.065, 7.249, 8.756], [8.893, 9.967, 5.845], [1.954, 9.157, 6.414], [5.574, 7.271, 6.569], [4.571, 3.758, 1.873], [3.444, 6.396, 3.935], [9.895, 0.284, 10.772], [7.264, 3.676, 2.973], [4.025, 4.556, 7.425], [3.953, 5.575, 10.719], [9.312, 2.582, 1.559], [1.662, 6.178, 6.128], [0.883, 8.059, 8.79], [2.431, 3.671, 5.066], [0.697, 1.452, 5.518], [2.101, 10.38, 0.086], [0.058, 3.182, 3.568], [3.979, 7.947, 8.633], [9.573, 8.06, 10.443], [6.326, 2.209, 5.996], [9.062, 2.027, 7.093], [7.644, 7.451, 4.902], [8.736, 10.715, 2.846], [1.568, 4.969, 9.173], [7.324, 0.02, 0.848], [5.928, 0.264, 7.909], [10.52, 5.747, 3.555], [8.877, 2.554, 9.719], [8.252, 5.454, 1.293], [3.932, 10.548, 2.203], [0.859, 1.823, 9.712], [3.663, 2.108, 3.492], [3.061, 10.507, 8.456], [8.362, 10.803, 8.472], [4.097, 8.829, 4.9], [6.39, 2.864, 8.728], [6.463, 2.488, 0.828], [0.194, 7.923, 4.776], [0.096, 9.302, 1.601], [2.039, 8.133, 2.82], [8.328, 1.922, 4.503], [4.14, 8.447, 0.492], [9.34, 5.547, 9.45], [3.762, 2.88, 9.787], [6.064, 9.121, 3.069], [2.312, 10.785, 4.182], [9.572, 6.96, 6.91], [7.224, 4.875, 7.059], [8.904, 8.209, 2.624], [2.44, 2.187, 7.577], [5.891, 1.021, 3.001], [4.805, 0.446, 10.793], [5.399, 6.265, 2.08], [2.466, 5.008, 1.989], [8.937, 4.516, 5.171], [4.011, 0.532, 6.05]], "Y": [[10.638, 8.911, 6.948], [6.835, 1.077, 9.849], [4.973, 6.024, 8.733], [5.526, 7.154, 4.245], [4.746, 9.386, 7.135], [4.732, 2.377, 7.435]]}}, "structure_relaxed_by_dft": {"cubic_cell_side_angstrom": 10.872, "positions_angstrom": {"Hf": [[1.677, 1.958, 3.859], [5.62, 9.642, 1.16], [8.991, 9.597, 0.959], [7.072, 3.743, 5.008], [10.788, 7.58, 2.652], [10.003, 4.531, 2.005], [3.696, 4.377, 3.653], [2.57, 8.736, 9.748], [9.948, 1.071, 8.789], [2.546, 4.111, 0.03], [6.377, 4.546, 1.32], [4.581, 10.764, 4.196], [7.983, 4.038, 8.842], [1.9, 10.1, 2.119], [2.285, 7.787, 4.937], [4.558, 1.777, 1.55], [2.035, 0.331, 6.587], [3.454, 6.747, 1.484], [0.247, 6.541, 9.96], [7.537, 0.57, 6.616], [2.744, 1.137, 9.793], [7.75, 1.614, 2.441], [7.954, 9.346, 4.143], [9.972, 2.719, 5.382], [0.111, 1.823, 0.742], [7.516, 6.83, 6.859], [10.546, 5.844, 5.555], [2.068, 4.272, 7.178], [8.002, 6.819, 10.536]], "O": [[0.091, 4.111, 6.593], [7.136, 8.428, 0.511], [0.348, 10.843, 7.709], [1.917, 7.238, 0.108], [0.497, 3.834, 0.659], [6.382, 10.268, 5.332], [10.691, 6.271, 1.108], [5.43, 4.805, 4.604], [2.506, 2.088, 0.898], [6.717, 5.075, 10.158], [0.761, 0.874, 2.374], [7.072, 7.251, 8.764], [8.89, 9.973, 5.848], [1.956, 9.157, 6.403], [5.572, 7.274, 6.566], [4.558, 3.757, 1.844], [3.442, 6.396, 3.935], [9.89, 0.278, 10.768], [7.231, 3.655, 2.981], [4.022, 4.545, 7.429], [3.948, 5.586, 10.704], [9.311, 2.588, 1.579], [1.664, 6.167, 6.136], [0.883, 8.057, 8.784], [2.449, 3.663, 5.069], [0.685, 1.449, 5.519], [2.098, 10.378, 0.087], [0.057, 3.182, 3.579], [3.987, 7.943, 8.642], [9.578, 8.059, 10.456], [6.312, 2.217, 5.993], [9.054, 2.051, 7.114], [7.645, 7.455, 4.906], [8.736, 10.719, 2.852], [1.567, 4.964, 9.169], [7.33, 0.021, 0.857], [5.92, 0.273, 7.905], [10.541, 5.742, 3.547], [8.894, 2.557, 9.745], [8.25, 5.438, 1.306], [3.93, 10.55, 2.205], [0.85, 1.824, 9.705], [3.657, 2.125, 3.467], [3.051, 10.494, 8.456], [8.355, 10.8, 8.468], [4.094, 8.831, 4.886], [6.414, 2.862, 8.716], [6.465, 2.483, 0.826], [0.193, 7.903, 4.778], [0.091, 9.316, 1.62], [2.034, 8.13, 2.823], [8.313, 1.916, 4.519], [4.128, 8.458, 0.504], [9.342, 5.542, 9.457], [3.776, 2.865, 9.787], [6.072, 9.126, 3.073], [2.312, 10.8, 4.176], [9.57, 6.948, 6.912], [7.226, 4.879, 7.047], [8.905, 8.206, 2.629], [2.432, 2.18, 7.585], [5.882, 1.01, 2.987], [4.817, 0.431, 10.792], [5.393, 6.251, 2.073], [2.469, 5.012, 1.983], [8.939, 4.519, 5.156], [4.004, 0.532, 6.056]], "Y": [[10.64, 8.899, 6.944], [6.836, 1.079, 9.85], [4.986, 6.018, 8.721], [5.529, 7.155, 4.239], [4.744, 9.383, 7.131], [4.725, 2.372, 7.446]]}}, "run_times": ["melt and quench on the learned potential PET-MAD-S 1.6 (with VASP's single points, to correct its pressure), 2 runs (97 to 102 atoms): 10,647 to 11,599 s each on 4 vCPUs (AMD EPYC).", "r²SCAN+rVV10 relaxation in VASP, 6 runs (97 to 102 atoms): 313 to 555 s each on 16 vCPUs (AMD EPYC, Intel Xeon).", "r²SCAN response to a field in VASP, 4 runs (97 to 102 atoms): 929 to 1,906 s each on 16 vCPUs (AMD EPYC, Intel Xeon).", "r²SCAN+rVV10 force constants in VASP, 4 runs (97 to 102 atoms): 666 to 881 s each on 16 vCPUs (AMD EPYC).", "r²SCAN+rVV10 elastic constants in VASP, 5 runs (97 to 102 atoms): 774 to 1,457 s each on 16 vCPUs (AMD EPYC, Intel Xeon).", "HSE06 levels in VASP, 4 runs (97 to 102 atoms): 176 to 329 s each on 16 vCPUs (AMD EPYC, Intel Xeon).", "r²SCAN optical spectrum in VASP, 4 runs (97 to 102 atoms): 344 to 603 s each on 16 vCPUs (AMD EPYC, Intel Xeon).", "melt and quench on the learned potential PET-MAD-S 1.6, 4 runs (97 to 102 atoms): 3,846 to 8,044 s each on 4 vCPUs (AMD EPYC, Intel Xeon).", "r²SCAN+rVV10 elastic constants in VASP, with no result: 937 s on 16 vCPUs (AMD EPYC)."]}